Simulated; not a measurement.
{"series": "Ions by the loss of Cl from MoFₙCl2, in the gas", "what_changes": "the number of F ligands, n", "about": "These values are gathered from the members' own records, and the series may have further members that aren't given here. A pair of members is compared in the methods that have both. The methods disagree on it if two put it in opposite orders, each by more than any stated margin, and it's otherwise too close to tell if one is within that margin. Signs are counted likewise. A percentage is null where the mean size is within the margin. Agreement between methods doesn't show that they're right.", "quantities": [{"quantity": "the threshold at 0 K of dissociative attachment, with the electron on what is lost, in eV", "methods_and_checks": ["A threshold is the least energy that an electron has to bring for the parts at rest, with no barrier or resonance calculated, and a negative one means that the step gives out energy. Single points in PySCF, in a triple-zeta basis with diffuse functions (quadruple zeta for CCSD(T)), on ωB97X-D3(BJ) structures, with a shared spin–orbit shift and, unless the value is vertical, zero-point energy. A member may never have been made. Each ion has the lowest form that any start reached. Other isomers weren't searched for, and may lie lower. Thresholds of attachment aren't checked against measurements."], "members": [{"member": "e⁻ + MoCl2 → MoCl + Cl⁻", "ωB97M-V": 0.35, "PBE0-D3(BJ)": 0.38, "r²SCAN-D4": 0.39, "B2GP-PLYP-D3(BJ)": 0.44, "CCSD(T)": 0.39}, {"member": "e⁻ + MoFCl2 → MoFCl + Cl⁻", "ωB97M-V": 0.47, "PBE0-D3(BJ)": 0.53, "r²SCAN-D4": 0.56, "B2GP-PLYP-D3(BJ)": 0.57, "CCSD(T)": 0.5}, {"member": "e⁻ + MoF2Cl2 → MoF2Cl + Cl⁻", "ωB97M-V": -0.32, "PBE0-D3(BJ)": -0.16, "r²SCAN-D4": 0.0, "B2GP-PLYP-D3(BJ)": -0.15, "CCSD(T)": -0.27}, {"member": "e⁻ + MoF3Cl2 → MoF3Cl + Cl⁻", "ωB97M-V": -1.26, "PBE0-D3(BJ)": -1.08, "r²SCAN-D4": -0.79, "B2GP-PLYP-D3(BJ)": -1.0, "CCSD(T)": -1.08}, {"member": "e⁻ + MoF4Cl2 → MoF4Cl + Cl⁻", "note": "CCSD(T) is unsure, since its triples move it by 0.66 eV for this value.", "ωB97M-V": -2.05, "PBE0-D3(BJ)": -1.72, "r²SCAN-D4": -1.29, "B2GP-PLYP-D3(BJ)": -1.56, "CCSD(T)": -1.75}], "agreement": {"margin": 0.05, "all methods": {"on_each_member's_sign": {"agree": 4, "disagree": 0, "too_close_to_tell": 1}, "on_each_pair's_order": {"agree": 10, "disagree": 0}}, "PBE0-D3(BJ) against ωB97M-V": {"on_each_member's_sign": {"agree": 5, "disagree": 0}, "on_each_pair's_order": {"agree": 10, "disagree": 0}, "mean_difference": 0.152, "mean_absolute_difference_as_percent_of_the_mean_size": 17.1, "mean_absolute_difference_in_changes_between_members_as_percent_of_their_mean_size": 10.8}, "r²SCAN-D4 against ωB97M-V": {"on_each_member's_sign": {"agree": 4, "disagree": 0, "too_close_to_tell": 1}, "on_each_pair's_order": {"agree": 10, "disagree": 0}, "mean_difference": 0.336, "mean_absolute_difference_as_percent_of_the_mean_size": 37.8, "mean_absolute_difference_in_changes_between_members_as_percent_of_their_mean_size": 27.4}, "B2GP-PLYP-D3(BJ) against ωB97M-V": {"on_each_member's_sign": {"agree": 5, "disagree": 0}, "on_each_pair's_order": {"agree": 10, "disagree": 0}, "mean_difference": 0.222, "mean_absolute_difference_as_percent_of_the_mean_size": 24.9, "mean_absolute_difference_in_changes_between_members_as_percent_of_their_mean_size": 14.4}, "CCSD(T) against ωB97M-V": {"on_each_member's_sign": {"agree": 5, "disagree": 0}, "on_each_pair's_order": {"agree": 10, "disagree": 0}, "mean_difference": 0.12, "mean_absolute_difference_as_percent_of_the_mean_size": 13.5, "mean_absolute_difference_in_changes_between_members_as_percent_of_their_mean_size": 10.2}}}, {"quantity": "the threshold at 0 K of dissociative ionisation, in eV", "methods_and_checks": ["A threshold is the least energy that an electron has to bring for the parts at rest, with no barrier or resonance calculated, and a negative one means that the step gives out energy. Single points in PySCF, in a triple-zeta basis with diffuse functions (quadruple zeta for CCSD(T)), on ωB97X-D3(BJ) structures, with a shared spin–orbit shift and, unless the value is vertical, zero-point energy. A member may never have been made. Each ion has the lowest form that any start reached. Other isomers weren't searched for, and may lie lower. The check that follows covers only the members that are marked as within it. On 16 measured thresholds of dissociative ionisation (of halomethanes, three hydrides and three carbonyls), ωB97M-V is off by a mean of 0.25 eV (2.1%), which passes the limit of 3% that was set beforehand, as do its trends."], "members": [{"member": "e⁻ + MoCl2 → MoCl⁺ + Cl + 2 e⁻", "ωB97M-V": 11.93, "PBE0-D3(BJ)": 12.03, "r²SCAN-D4": 12.27, "B2GP-PLYP-D3(BJ)": 11.99, "CCSD(T)": 12.06}, {"member": "e⁻ + MoFCl2 → MoFCl⁺ + Cl + 2 e⁻", "ωB97M-V": 12.8, "PBE0-D3(BJ)": 12.79, "r²SCAN-D4": 12.77, "B2GP-PLYP-D3(BJ)": 12.75, "CCSD(T)": 12.73}, {"member": "e⁻ + MoF2Cl2 → MoF2Cl⁺ + Cl + 2 e⁻", "ωB97M-V": 12.55, "PBE0-D3(BJ)": 12.6, "r²SCAN-D4": 12.62, "B2GP-PLYP-D3(BJ)": 12.54, "CCSD(T)": 12.51}, {"member": "e⁻ + MoF3Cl2 → MoF3Cl⁺ + Cl + 2 e⁻", "ωB97M-V": 11.73, "PBE0-D3(BJ)": 11.74, "r²SCAN-D4": 11.81, "B2GP-PLYP-D3(BJ)": 11.73, "CCSD(T)": 11.76}, {"member": "e⁻ + MoF4Cl2 → MoF4Cl⁺ + Cl + 2 e⁻", "ωB97M-V": 11.48, "PBE0-D3(BJ)": 11.55, "r²SCAN-D4": 11.67, "B2GP-PLYP-D3(BJ)": 11.57, "CCSD(T)": 11.55}], "agreement": {"margin": 0.05, "all methods": {"on_each_member's_sign": {"agree": 5, "disagree": 0}, "on_each_pair's_order": {"agree": 10, "disagree": 0}}, "PBE0-D3(BJ) against ωB97M-V": {"on_each_member's_sign": {"agree": 5, "disagree": 0}, "on_each_pair's_order": {"agree": 10, "disagree": 0}, "mean_difference": 0.044, "mean_absolute_difference_as_percent_of_the_mean_size": 0.4, "mean_absolute_difference_in_changes_between_members_as_percent_of_their_mean_size": 8.1}, "r²SCAN-D4 against ωB97M-V": {"on_each_member's_sign": {"agree": 5, "disagree": 0}, "on_each_pair's_order": {"agree": 10, "disagree": 0}, "mean_difference": 0.13, "mean_absolute_difference_as_percent_of_the_mean_size": 1.2, "mean_absolute_difference_in_changes_between_members_as_percent_of_their_mean_size": 24.9}, "B2GP-PLYP-D3(BJ) against ωB97M-V": {"on_each_member's_sign": {"agree": 5, "disagree": 0}, "on_each_pair's_order": {"agree": 10, "disagree": 0}, "mean_difference": 0.018, "mean_absolute_difference_as_percent_of_the_mean_size": 0.3, "mean_absolute_difference_in_changes_between_members_as_percent_of_their_mean_size": 10.1}, "CCSD(T) against ωB97M-V": {"on_each_member's_sign": {"agree": 5, "disagree": 0}, "on_each_pair's_order": {"agree": 10, "disagree": 0}, "mean_difference": 0.024, "mean_absolute_difference_as_percent_of_the_mean_size": 0.6, "mean_absolute_difference_in_changes_between_members_as_percent_of_their_mean_size": 14.7}}}, {"quantity": "the threshold at 0 K of dissociative attachment, with the electron on what remains, in eV", "methods_and_checks": ["A threshold is the least energy that an electron has to bring for the parts at rest, with no barrier or resonance calculated, and a negative one means that the step gives out energy. Single points in PySCF, in a triple-zeta basis with diffuse functions (quadruple zeta for CCSD(T)), on ωB97X-D3(BJ) structures, with a shared spin–orbit shift and, unless the value is vertical, zero-point energy. A member may never have been made. Each ion has the lowest form that any start reached. Other isomers weren't searched for, and may lie lower. Thresholds of attachment aren't checked against measurements."], "members": [{"member": "e⁻ + MoCl2 → MoCl⁻ + Cl", "note": "The quintet of MoCl⁻ lies too close to its septet to be sure of its spin.", "ωB97M-V": 2.82, "PBE0-D3(BJ)": 2.76, "r²SCAN-D4": 2.79, "B2GP-PLYP-D3(BJ)": 2.88, "CCSD(T)": 2.69}, {"member": "e⁻ + MoFCl2 → MoFCl⁻ + Cl", "ωB97M-V": 2.21, "PBE0-D3(BJ)": 2.14, "r²SCAN-D4": 2.26, "B2GP-PLYP-D3(BJ)": 2.19, "CCSD(T)": 2.06}, {"member": "e⁻ + MoF2Cl2 → MoF2Cl⁻ + Cl", "ωB97M-V": 1.58, "PBE0-D3(BJ)": 1.7, "r²SCAN-D4": 1.96, "B2GP-PLYP-D3(BJ)": 1.68, "CCSD(T)": 1.51}, {"member": "e⁻ + MoF3Cl2 → MoF3Cl⁻ + Cl", "note": "CCSD(T) is unsure, since its triples move it by 0.74 eV for this value.", "ωB97M-V": -0.19, "PBE0-D3(BJ)": 0.08, "r²SCAN-D4": 0.53, "B2GP-PLYP-D3(BJ)": 0.08, "CCSD(T)": -0.13}, {"member": "e⁻ + MoF4Cl2 → MoF4Cl⁻ + Cl", "note": "CCSD(T) is unsure, since its triples move it by 1.17 eV for this value.", "ωB97M-V": -2.16, "PBE0-D3(BJ)": -1.7, "r²SCAN-D4": -0.94, "B2GP-PLYP-D3(BJ)": -1.58, "CCSD(T)": -1.88}], "agreement": {"margin": 0.05, "all methods": {"on_each_member's_sign": {"agree": 4, "disagree": 1}, "on_each_pair's_order": {"agree": 10, "disagree": 0}}, "PBE0-D3(BJ) against ωB97M-V": {"on_each_member's_sign": {"agree": 4, "disagree": 1}, "on_each_pair's_order": {"agree": 10, "disagree": 0}, "mean_difference": 0.144, "mean_absolute_difference_as_percent_of_the_mean_size": 10.9, "mean_absolute_difference_in_changes_between_members_as_percent_of_their_mean_size": 11.2}, "r²SCAN-D4 against ωB97M-V": {"on_each_member's_sign": {"agree": 4, "disagree": 1}, "on_each_pair's_order": {"agree": 10, "disagree": 0}, "mean_difference": 0.468, "mean_absolute_difference_as_percent_of_the_mean_size": 26.8, "mean_absolute_difference_in_changes_between_members_as_percent_of_their_mean_size": 25.6}, "B2GP-PLYP-D3(BJ) against ωB97M-V": {"on_each_member's_sign": {"agree": 4, "disagree": 1}, "on_each_pair's_order": {"agree": 10, "disagree": 0}, "mean_difference": 0.198, "mean_absolute_difference_as_percent_of_the_mean_size": 11.5, "mean_absolute_difference_in_changes_between_members_as_percent_of_their_mean_size": 11.4}, "CCSD(T) against ωB97M-V": {"on_each_member's_sign": {"agree": 5, "disagree": 0}, "on_each_pair's_order": {"agree": 10, "disagree": 0}, "mean_difference": -0.002, "mean_absolute_difference_as_percent_of_the_mean_size": 7.7, "mean_absolute_difference_in_changes_between_members_as_percent_of_their_mean_size": 8.5}}}]}